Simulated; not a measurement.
{"formula": "WSeS", "space_group": "P-3m1", "property": "one free layer's structure and bands, and the energy to peel it off the crystal", "method": {"name": "r²SCAN+rVV10", "program": "our DFT code", "known_error": "In our tests its exfoliation energies lay within the wide scatter of measurements for three crystals and 35% under the one measurement for a fourth, the gaps of 11 monolayers were on average a fifth narrower than tunnelling spectra give on a substrate (which itself narrows them), and the ionisation energies of three dichalcogenides were within 0.15 eV of the usual values on a substrate, so that with the narrow gaps their affinities came out 0.4 to 0.6 eV too large, while wide-gap BN's ionisation energy was 1.5 eV too small."}, "notes": ["The layer is polar, so its ionisation energies and affinities are for its lower face and then its upper one, by the heights in its structure.", "The layer's values leave out spin–orbit coupling, which can narrow a gap by several tenths of an eV, and move its edges, where they have W states.", "The shortest contact between the crystal's layers is S–S.", "The layer was relaxed with about 14 Å of vacuum between its images, keeping its symmetry, and wasn't tested for distortions or unstable vibrations. Its cell is converged to about 0.3% by its stress, with any steps made between relaxations in fixed cells.", "The space group and the ground state are the bulk crystal's, as are the sizes of the errors in the later notes, though their warnings about the method hold for the layer too."], "caution": "Some of these results are doubtful; see the notes after them.", "structure": {"free_layer": {"layer_group_in_its_standard_setting": "p3m1", "cell": {"a": 3.234, "b": 3.234, "gamma": 120.0}, "columns": ["element", "x", "y", "height_Å"], "atoms": [["W", 0.6667, 0.3333, -0.084], ["Se", 0.3333, 0.6667, 1.614], ["S", 0.3333, 0.6667, -1.614]], "relaxed_in": "r²SCAN+rVV10"}, "bulk_crystal": {"cell": {"a": 3.234, "c": 12.83}, "sites": [["W", "2d", "1/3", "2/3", 0.2402], ["Se", "2d", "1/3", "2/3", 0.6274], ["S", "2d", "1/3", "2/3", 0.879]], "relaxed_in": "r²SCAN+rVV10", "starting_structure": "a calculated one from the Materials Project"}}, "values": {"exfoliation_energy_meV_per_Å2": 23.0, "exfoliation_energy_meV_per_atom": 69, "layer_band_gap_eV": 1.85, "layer_gap_is_direct": true, "layer_valence_top_at": "K", "layer_conduction_bottom_at": "K", "layer_ionisation_energy_eV": [6.03, 5.31], "layer_electron_affinity_eV": [4.18, 3.46], "layer_step_in_vacuum_level_eV": 0.72, "layer_magnetic_order": "none", "layer_thickness_between_outermost_nuclei_Å": 3.23, "layer_strain_when_freed_percent": 0.0, "layer_spacing_in_the_crystal_Å": 6.41, "shortest_contact_between_layers_Å": 3.62}, "ground_state": {"method": "r²SCAN+rVV10", "program": "our DFT code", "energy_above_hull_meV_per_atom": 11, "magnetic_order": "none"}, "notes_on_the_results": {"notes": ["Where the edges lie is less sure than the gap, since other valleys may come close.", "The layer's gap in HSE06 isn't given, since that is set up only for a layer with a gap of its own whose two faces' vacuum levels differ by under 0.5 eV.", "In our DFT code's r²SCAN+rVV10, with no dipole correction, the layer's gap is 1.58 eV with spin–orbit coupling and 1.85 eV without. Without the dipole correction, the field of the layer's images can move both these results, so neither can be set against the 1.85 eV that it has with that correction.", "The gap with spin–orbit coupling isn't given as a value, since its run lacks a dipole correction.", "The remaining notes are on the crystal's structure and ground state.", "Only estimates put some other structures of this formula higher, so one may still be lower. They rest on stored DFT results in VASP's r²SCAN+rVV10, shifted by a fit to the scale of our DFT code's r²SCAN+rVV10. Only the shift depends on structures that a learned potential relaxed.", "At its size, the gap in r²SCAN+rVV10 is typically 20 to 40% too narrow, by our tests, and can be under half the real one."]}, "run_times": {"this_property": ["Our DFT code, r²SCAN+rVV10 single point, 11 runs: from 4 s (3 atoms, 36 k-points, cell with vacuum) to 15 s (6 atoms, 300 k-points) on 4 vCPUs, summing to 1.7 min.", "Our DFT code, r²SCAN+rVV10 relaxation in a fixed cell, 2 runs (3 atoms, 100 k-points, cell with vacuum, 4 steps): 8 s each on 4 vCPUs (AMD EPYC).", "Our DFT code, r²SCAN+rVV10 single point with band energies, 4 runs (3 atoms, 49 k-points, cell with vacuum): from 4 s to 10 s (both of those: bands at 8 k-points) on 4 vCPUs, summing to 31 s.", "Our DFT code, r²SCAN+rVV10+SOC single point with band energies (3 atoms, 36 k-points, bands at 10 k-points, cell with vacuum): 7 s on 4 vCPUs (AMD EPYC).", "Our DFT code, r²SCAN+rVV10+SOC single point with band energies (3 atoms, 36 k-points, with a search for the band edges over many further k-points, cell with vacuum): 6 s on 16 vCPUs (AMD EPYC).", "Together these used 12 vCPU-minutes."]}}